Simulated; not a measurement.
{"formula": "Hf3FeNi2", "space_group": "Cmmm", "property": "relaxed structure and formation energy", "method": {"name": "r²SCAN", "program": "our DFT code", "known_error": "On magnetic metals in our tests, it missed measured formation enthalpies by 0.08 eV per atom and volumes by 2% on average. Its competing phases and elements may have used any of our builds. Put on one zero, their energies agreed within 0.13 meV per atom in nine of ten, but about one magnetic run in fifty ended in another state."}, "notes": ["A learned potential took the relaxation's first steps, and DFT finished it. No distortion of lower symmetry was looked for, except any that an order of spins or orbitals brings, so the crystal may be unstable against one.", "The values with spin–orbit coupling rest on a further run, with no atom moved and the spins started along c. All the others leave it out. In our tests on six compounds, our DFT code and VASP differed by 0.01 eV per atom on average in the coupling's effect on the formation energy.", "The hull is built from a list of measured and predicted phases of these elements, in the same method. Most of those were relaxed by a learned potential and then loosely by DFT, which in a few left the potential's cell as it was.", "In our tests the cohesive energies of 22 transition metals missed by 0.4 eV per atom on average, and a compound carries its elements' errors in proportion.", "The states at the Fermi level are averaged over about 0.1 eV.", "A label such as Hf1 counts that element's sites, in the structure's order.", "Our list of phases has no other structure of this formula, so none was compared.", "r²SCAN puts the magnetic metals Cr, Fe and Co too low in energy beside many of their compounds, so one that has been made can seem unstable, most of all where that element is among its competing phases. In our tests, the formation energies of CoSb, Co₂P, Zr₂Co, HfCo₂, FeGe, FeSi and Cr₃Si lay about 0.1 to 0.2 eV per atom above measured ones, but those of Pt's alloys with Cr or Fe (CrPt₃, FePt, FePt₃ and Fe₃Pt) lay about as far below.", "r²SCAN can give a metal moments that are too large, or that the real one lacks, and can choose the wrong order."], "structure": {"cell": {"a": 4.482, "b": 13.449, "c": 6.302}, "sites": [["Hf", "4k", 0, 0, 0.2506], ["Hf", "8n", 0, 0.3323, 0.2483], ["Fe", "4i", 0, 0.1654, 0], ["Ni", "2b", 0.5, 0, 0], ["Ni", "2c", 0.5, 0, 0.5], ["Ni", "4j", 0, 0.1668, 0.5]], "relaxed_in": "r²SCAN", "before_relaxation": {"source": "a calculated one from the Alexandria database", "space_group": "Cmmm", "cell": {"a": 4.478, "b": 13.426, "c": 6.349}, "sites": [["Hf", "4k", 0, 0, 0.2475], ["Hf", "8n", 0, 0.3324, 0.2459], ["Fe", "4i", 0, 0.1666, 0], ["Ni", "2b", 0.5, 0, 0], ["Ni", "2c", 0.5, 0, 0.5], ["Ni", "4j", 0, 0.1687, 0.5]]}}, "values": {"formation_energy_eV_per_atom": -0.305, "energy_above_hull_meV_per_atom": 92, "cohesive_energy_eV_per_atom": 5.81, "band_gap_eV": 0.0, "states_at_fermi_level_per_eV_per_atom": 0.82, "unenhanced_sommerfeld_coefficient_mJ_per_K2_per_mol_of_atoms": 1.93, "density_g_per_cm3": 12.39, "volume_Å3_per_atom": 15.83, "magnetic_order": "ferromagnetic", "kind_of_order_is_decided_in_this_method": true, "net_moment_μB_per_formula_unit": 1.41, "formation_energy_with_spin_orbit_eV_per_atom": -0.317, "band_gap_with_spin_orbit_eV": 0.0, "states_at_fermi_level_with_spin_orbit_per_eV_per_atom": 0.78, "dimensions_of_bonding": 3, "is_polar": false, "nearest_neighbours_Å": {"Hf–Fe": 2.73, "Hf–Ni": 2.73}, "neighbours": {"Hf1": "2 Fe at 2.73 Å, 6 Ni at 2.74 Å and 6 Hf (1 at 3.14, 1 at 3.16 and 4 at 3.18 Å)", "Hf2": "3 Fe (2 at 2.73 and 1 at 2.74 Å), 5 Ni at 2.73 to 2.76 Å and 6 Hf at 3.13 to 3.18 Å", "Fe": "8 Hf (6 at 2.73 and 2 at 2.74 Å), 4 Ni (2 at 3.15 and 2 at 3.16 Å) and 2 Fe at 3.19 Å", "Ni1": "8 Hf at 2.74 Å, 2 Ni at 3.15 Å and 4 Fe at 3.16 Å", "Ni2": "8 Hf (4 at 2.74 and 4 at 2.76 Å) and 6 Ni (2 at 3.15 and 4 at 3.17 Å)", "Ni3": "8 Hf (2 at 2.73, 2 at 2.74 and 4 at 2.75 Å), 2 Fe at 3.15 Å and 4 Ni at 3.17 Å"}, "lowest_mixture_of_other_formulas": [{"formula": "HfNi", "space_group": "Cmcm", "share_of_atoms": 0.667, "formation_energy_eV_per_atom": -0.5, "structure_is_from": "the Materials Project"}, {"formula": "HfFe2", "space_group": "Fd-3m", "share_of_atoms": 0.25, "formation_energy_eV_per_atom": -0.256, "structure_is_from": "the Materials Project"}, {"formula": "Hf", "share_of_atoms": 0.083}], "energy_above_that_mixture_meV_per_atom": 92}, "notes_on_the_results": {"notes": ["The formation energy is relative to hcp Hf, ferromagnetic bcc Fe and ferromagnetic fcc Ni."]}, "run_times": {"relaxation_and_ground_state": ["The learned potential PET-OMat, first guess at the structure, which DFT may not use (12 atoms): 8 s on 4 vCPUs (AMD EPYC).", "Our DFT code, r²SCAN single point, 6 runs (12 atoms): from 37 s (216 k-points, light settings) to 2.7 min (216 k-points, spin-polarised, light settings) on 4 vCPUs (Intel Xeon), summing to 9.4 min.", "Our DFT code, r²SCAN single point, 22 runs (spin-polarised): from 12 s (12 atoms, 240 k-points, light settings) to 3.3 min (48 atoms, 60 k-points, light settings) on 16 vCPUs, summing to 28 min.", "Our DFT code, r²SCAN relaxation, 5 runs (spin-polarised): from 45 s (12 atoms, 192 k-points, 6 steps) to 3.2 min (24 atoms, 288 k-points, 4 steps) on 16 vCPUs, summing to 8.1 min.", "Our DFT code, r²SCAN single point (12 atoms, 192 k-points, spin-polarised, light settings): 3.6 min on 16 vCPUs (Intel Xeon).", "Our DFT code, r²SCAN single point with band energies (12 atoms, 576 k-points, bands at 214 k-points, spin-polarised): 2.0 min on 16 vCPUs (Intel Xeon).", "Our DFT code, r²SCAN single point with density of states (12 atoms, 135 k-points, 1,080-point k-mesh for the density of states, spin-polarised): 56 s on 16 vCPUs (Intel Xeon).", "Our DFT code, r²SCAN+SOC single point with density of states (12 atoms, 135 k-points, 1,080-point k-mesh for the density of states): 3.5 min on 16 vCPUs (Intel Xeon).", "Together these used 13 vCPU-hours."]}}